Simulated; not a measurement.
{"formula": "BaTe", "space_group": "Fm-3m", "property": "the gap in a hybrid that is tuned to an exact condition in this crystal", "method": {"name": "an optimally tuned hybrid, starting from the crystal as relaxed in r²SCAN+rVV10", "program": "Our DFT code; Quantum ESPRESSO 7.5 and the patched development version 8.0dev_s227 for the tuning; Wannier90 4.0.3", "run_in": "an optimally tuned hybrid with spin–orbit coupling", "in_general": "It is a PBE-based variant of Wing et al.'s hybrid (arXiv:2012.03278). Exact exchange has a share 1/ε∞ at long range. At short range it is tuned until removing an electron from a valence Wannier function costs its level's depth. Elements beyond Ni bring spin–orbit coupling. On 16 simple solids' measured cells, ours missed measured gaps by 0.13 eV on average, 0.4 at worst, allowing for omitted zero-point motion. Quantum ESPRESSO gives the energies, Wannier90 the function, pydefect the images' term and our DFT code the bands. Our own scripts find the share and the function's level and spread, and take spin–orbit coupling and off-mesh edges from a simpler hybrid.", "caveats": ["With r²SCAN's permittivity in place of a hybrid's, this version's gaps lay 0.1 eV under the published method's on average in 16 solids, and 0.3 eV under at most."]}, "notes": ["The crystal as relaxed in r²SCAN+rVV10 was calculated, with no atom moved, in a hybrid based on PBE whose share of exact exchange changes smoothly with the distance between electrons, from one value to another, and is half-way at 1.3 Å. That distance, set by a range parameter of 0.2 per bohr, is held fixed. Quantum ESPRESSO and Wannier90 tuned the share, and our DFT code gave the bands.", "The share at short range was tuned on a Wannier function of the topmost isolated valence bands (3 per formula unit), the one whose mean level was highest in a first trial. Its centre is at Te, and its spread is 3.62 Å²."], "structure": {"cell": {"a": 7.016}, "sites": [["Ba", "4a", 0, 0, 0], ["Te", "4b", 0.5, 0.5, 0.5]], "relaxed_in": "r²SCAN+rVV10", "starting_structure": "a measured one from the Crystallography Open Database"}, "values": {"band_gap_by_the_optimally_tuned_hybrid_in_eV": 2.7, "excess_of_the_least_direct_gap_over_the_band_gap_by_the_optimally_tuned_hybrid_in_eV": 0.43, "tuned_share_of_exact_exchange_at_short_range_in_%": 42.9, "spread_of_the_Wannier_function_that_it's_tuned_on_in_Å²": 3.62}, "notes_on_the_results": {"notes": ["At long range the share is 18.6%, the inverse of the electronic permittivity, which by perturbation theory in r²SCAN is 5.37.", "In exact theory, taking an electron out of the highest filled level costs just that level's depth. A solid's bands are too spread out to show whether a hybrid obeys this, so it is asked of the function. In a cell of 16 atoms, with 0.44 eV added for the hole's periodic images, taking the electron out cost 0.22 eV more than the depth at a share of 27%, and 0.01 eV more than the depth at a share of 42%. A straight line through those gives the tuned share, 42.9%. An error of a tenth in the images' term would move that by 3.2 points.", "Band gap in the tuned hybrid, with spin–orbit coupling: 2.70 eV, indirect, from Γ to X. The least direct gap is 3.13 eV, at X. Without the coupling the band gap is 3.02 eV."]}, "run_times": {"this_calculation": ["Our DFT code, r²SCAN DFPT permittivity and Born charges with their ground state (2 atoms, 6×6×6 k-mesh, 6×6×6 k-mesh for the field's response in a reduced basis): 18 s on 4 vCPUs (AMD EPYC).", "pydefect, image-charge correction: 2 s on 4 vCPUs (AMD EPYC).", "Our DFT code, PBE-based global hybrid single point with band energies (2 atoms, 5×5×5 k-mesh, bands at 1 k-point): 8 s on 16 vCPUs (AMD EPYC).", "Our DFT code, range-separated hybrid single point (2 atoms, 5×5×5 k-mesh): 6 s on 16 vCPUs (AMD EPYC).", "Our DFT code, r²SCAN+SOC single point with band energies (2 atoms, 4×4×4 k-mesh, with a search for the band edges over many further k-points): 7 s on 4 vCPUs (AMD EPYC).", "Our DFT code, PBE-based global hybrid+SOC single point with band energies (2 atoms, 5×5×5 k-mesh, bands at 1 k-point): 32 s on 16 vCPUs (Intel Xeon)."]}}